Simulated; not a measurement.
{"formula": "K3NpZr2S6", "space_group": "C2/m", "property": "magnetic ground state among collinear orders", "method": {"name": "r²SCAN", "program": "dft", "known_error": "On compounds of Ce, Yb and the actinides in our tests, it told rightly whether a magnet has a net moment or is an antiferromagnet in 29 of 41, and gave moments to 30 of 43 that have no magnetic order."}, "notes": ["The moments are spins alone, and a site's is that within a sphere whose radius is about 0.4 of its atom's shortest bond.", "The values with spin–orbit coupling rest on a further run, with no atom moved and the spins started along c. All the others leave it out. A small change in an actinide's spin doesn't show that the coupling matters little.", "A partly filled 5f shell has several states in r²SCAN, and a calculation can end in one that is up to 0.1 eV per atom above the lowest, with another gap and another ranking of the magnetic orders. In our tests, r²SCAN's volumes for metals with moments on uranium, plutonium or americium ran from 6% too small to 15% too large.", "The moments on neptunium are the spins alone, without the orbital moment, which opposes the spin and is usually as large or larger. The real moments on neptunium, and their order, may be quite different, and in many such metals they vanish.", "The fillings of the 5f orbitals in these states weren't compared, so some of the difference between them may not be a coupling of the spins.", "DFT can miss strong correlation in the 5f bands of neptunium, so the real states at the Fermi level may be quite different.", "r²SCAN can give a metal moments that are too large, or that the real one lacks, and can choose the wrong order."], "caution": "Some of these results are doubtful; see the notes after them.", "values": {"magnetic_order": "antiferromagnetic", "kind_of_order_is_decided_in_this_method": true, "net_moment_μB_per_formula_unit": 0.0, "site_moments_μB": {"Np": [3.52, -3.52], "Zr": [0.31, -0.31]}, "with_spin_orbit": {"sizes_of_spin_moments_μB": {"Np": 3.36, "Zr": 0.31}}, "without_it_on_the_same_k_points": {"sizes_of_spin_moments_μB": {"Np": 3.52, "Zr": 0.31}}, "list_of_orders": [{"order": "the ground state's order (spins opposed in 2/3 of the Np–Np pairs at 6.71 Å and all at 7.71 Å)", "energy_meV_per_magnetic_atom": -36}, {"order": "spins opposed in 2/3 of the Np–Np pairs at 6.71 Å and none at 7.71 Å", "energy_meV_per_magnetic_atom": -36}, {"order": "parallel spins", "energy_meV_per_magnetic_atom": 0}, {"order": "spins opposed in none of the Np–Np pairs at 6.71 Å and all at 7.71 Å", "energy_meV_per_magnetic_atom": 0.0}]}, "structure": {"cell": {"a": 6.758, "b": 11.584, "c": 7.705, "beta": 106.64}, "sites": [["K", "2a", 0, 0, 0], ["K", "4g", 0, 0.3346, 0], ["Np", "2d", 0, 0.5, 0.5], ["Zr", "4h", 0, 0.1595, 0.5], ["S", "4i", 0.222, 0, 0.7067], ["S", "8j", 0.2431, 0.3251, 0.7001]], "relaxed_in": "r²SCAN", "starting_structure": "a calculated one from the Alexandria database"}, "ground_state": {"method": "r²SCAN", "program": "dft", "energy_above_hull_meV_per_atom": 26}, "notes_on_the_results": {"notes": ["By their coarse meshes of k-points, the list's energies can be several meV off.", "Spins are opposed in all of the Np–Np pairs at 6.71 Å and in none at 6.76 Å. With its spins parallel, the net moment is 4.22 μB per formula unit, which counts the spin outside the spheres too.", "This is the lowest state found from six collinear starts. The list's distances and energies, per Np, are from rougher runs with fewer k-points, on the structure relaxed from parallel spins. With the two compared states relaxed and with the full k-points, this state lies 59 meV per Np below parallel spins. The list leaves out further states, from −29 up."]}}